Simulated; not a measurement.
{"formula": "Li2Ca3Cl8", "space_group": "Cmce", "property": "Bader charges", "method": {"name": "r²SCAN+rVV10, with Bader's analysis of the density", "program": "our DFT code", "known_error": "In our tests on over 100 crystals, our DFT code's and VASP's mean charges of an element differed by 0.01 e in the median, and by about 0.3 e at most, in perchlorates, where our DFT code's match a calculation with all the electrons."}, "notes": ["A Bader charge is not an oxidation state: in a salt it's usually smaller, and in an alloy it also counts how the atoms share the space.", "Our own script averages the atoms' charges, and gives any maximum of the density on a bond between two like atoms of a non-metal or metalloid to those atoms.", "The remaining notes are on the crystal's structure and ground state.", "The gap of a halide in r²SCAN+rVV10 is typically 25 to 35% too narrow, by our tests."], "values": {"mean_charges_e": {"Li": 0.91, "Ca": 1.6, "Cl": -0.83}, "mean_basin_volumes_Å3": {"Li": 3.8, "Ca": 13.1, "Cl": 34.8}}, "structure": {"cell": {"a": 8.061, "b": 14.956, "c": 10.864}, "sites": [["Li", "8f", 0, 0.1129, 0.3929], ["Ca", "4a", 0, 0, 0], ["Ca", "8e", 0.25, 0.3481, 0.25], ["Cl", "8f", 0, 0.0198, 0.7485], ["Cl", "8f", 0, 0.2308, 0.2494], ["Cl", "16g", 0.2478, 0.1235, 0.9966]], "relaxed_in": "r²SCAN+rVV10", "starting_structure": "a calculated one from the Alexandria database"}, "ground_state": {"method": "r²SCAN+rVV10", "program": "our DFT code", "energy_above_hull_meV_per_atom": 36, "magnetic_order": "none"}, "run_times": {"this_property": ["Our DFT code, r²SCAN+rVV10 single point with Bader charges (26 atoms, 72 k-points): 15 s on 16 vCPUs (Intel Xeon)."]}}